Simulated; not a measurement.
{"formula": "Li3Nd2(BO3)3", "space_group": "P2_1/c", "property": "band gap under pressure", "method": {"name": "r²SCAN, from cells of slightly less and more volume with the shape and atoms relaxed, at 0 K", "program": "our DFT code", "known_error": "In our tests of r²SCAN on nine mostly stiff crystals without moments, the gap's dE/d ln V was on average 1.0 eV from the measured one and its dE/dP 7 meV per GPa, though a soft crystal's error per GPa can be many times that; none of those tests used our PAW files with 4f in the core."}, "notes": ["With 4f held in the core, the band edges are those of the other electrons, and the real crystal may have a 4f level between them.", "The remaining notes are on the crystal's structure and ground state.", "Nd is calculated as trivalent, with its 4f electrons held in the core, so their moment and levels are left out. Its PAW file is pslibrary's, regenerated with an added f projector that was set by agreement with VASP.", "The gap in r²SCAN is usually too narrow, but the 4f levels that are left out, above all Pr's and Tb's, can really lie inside a wide gap, and make the real one narrower still."], "structure": {"cell": {"a": 5.773, "b": 14.114, "c": 9.341, "beta": 113.05}, "sites": [["Li", "4e", 0.0515, 0.1113, 0.2088], ["Li", "4e", 0.4236, 0.6657, 0.4953], ["Li", "4e", 0.4174, 0.2151, 0.2094], ["Nd", "4e", 0.0587, 0.6641, 0.6922], ["Nd", "4e", 0.3467, 0.0027, 0.6595], ["B", "4e", 0.1134, 0.6768, 0.0176], ["B", "4e", 0.2634, 0.0146, 0.0136], ["B", "4e", 0.3841, 0.1636, 0.4715], ["O", "4e", 0.045, 0.5945, 0.9311], ["O", "4e", 0.0922, 0.7376, 0.4447], ["O", "4e", 0.1542, 0.0068, 0.8539], ["O", "4e", 0.212, 0.6694, 0.1776], ["O", "4e", 0.3102, 0.1025, 0.0815], ["O", "4e", 0.3205, 0.2426, 0.3786], ["O", "4e", 0.3247, 0.5655, 0.6052], ["O", "4e", 0.3346, 0.0745, 0.4064], ["O", "4e", 0.4939, 0.169, 0.6313]], "relaxed_in": "r²SCAN", "starting_structure": "a measured one from the Crystallography Open Database"}, "values": {"gap_slope_with_pressure_meV_per_GPa": 24.2, "gap_slope_with_log_volume_eV": -2.61, "least_direct_gap_slope_with_log_volume_eV": -2.87, "hydrostatic_bulk_modulus_GPa": 107}, "ground_state": {"method": "r²SCAN", "program": "our DFT code", "energy_above_hull_meV_per_atom": 0, "band_gap_eV": 5.3, "magnetic_order_without_4f_moments": "none"}, "notes_on_the_results": {"notes": ["With 2% less and more volume (steps of 0.02 in ln V), and the shape and atoms relaxed, the pressure changes by +2.24 and −2.06 GPa, which is a bulk modulus of 107 GPa. Each 1% of volume changes a by 0.54%, b by 0.22% and c by 0.28%, and the angles too.", "The r²SCAN gap changes by +51 meV when squeezed and by −54 meV when stretched, so dE/d ln V is −2.61 eV and dE/dP is 24.2 meV per GPa.", "The least direct gap changes by +55 meV when squeezed and by −60 meV when stretched, so its dE/d ln V is −2.87 eV and its dE/dP is 26.7 meV per GPa."]}, "run_times": {"this_property": ["Our DFT code, r²SCAN relaxation in a fixed cell, 7 runs (68 atoms, 64 k-points): from 78 s (3 steps) to 2.2 min (6 steps) on 16 vCPUs (Intel Xeon), summing to 14 min.", "Our DFT code, r²SCAN single point with band energies, 3 runs (68 atoms, 12 k-points): from 31 s (bands at 38 k-points) to 38 s (bands at 51 k-points) on 16 vCPUs (Intel Xeon), summing to 1.7 min.", "Together these used 4.1 vCPU-hours."]}}